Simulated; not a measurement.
{"formula": "Ni15AlGe4", "space_group": "P4/mmm", "property": "magnetic ground state among collinear orders", "method": {"name": "r²SCAN", "program": "dft", "known_error": "On metals of V to Ni other than oxides and halides in our tests, it told rightly whether a magnet has a net moment or is an antiferromagnet in 82 of 96, made strong magnets' net moments 14% too large on average, and gave moments to 13 of 22 that have no magnetic order. Its competing phases and elements may have used any of our builds. Put on one zero, their energies agreed within 0.13 meV per atom in nine of ten, but about one magnetic run in fifty ended in another state."}, "notes": ["The moments are spins alone, and a site's is that within a sphere whose radius is about 0.4 of its atom's shortest bond.", "A label such as Ni1 counts that element's sites, in the structure's order.", "Moments that are too large can reverse the polarisation's sign, as they do in iron.", "In our tests r²SCAN made most magnetic metals' net moments too large, a few by over half. A weak moment can be several times too large, and even a large one may not be real."], "caution": "Some of these results are doubtful; see the notes after them.", "values": {"magnetic_order": "ferromagnetic", "kind_of_order_is_decided_in_this_method": false, "net_moment_μB_per_formula_unit": 1.76, "magnetisation_T": 0.093, "site_moments_μB": {"Ni1": 0.36, "Ni2": 0.06, "Ni3": 0.13, "Ni4": 0.06, "Ni5": 0.26, "Ni6": 0.07}, "spin_polarisation_at_fermi_level_percent": -68, "list_of_orders": [{"order": "parallel spins", "energy_meV_per_magnetic_atom": 0}, {"order": "spins opposed in all of the Ni5–Ni5 pairs at 14.14 Å", "energy_meV_per_magnetic_atom": 0.4}, {"order": "no moments", "energy_meV_per_magnetic_atom": 13.9}]}, "structure": {"cell": {"a": 3.531, "c": 17.667}, "sites": [["Ni", "1a", 0, 0, 0], ["Ni", "2e", 0, 0.5, 0.5], ["Ni", "2g", 0, 0, 0.2005], ["Ni", "2g", 0, 0, 0.4], ["Ni", "4i", 0, 0.5, 0.0999], ["Ni", "4i", 0, 0.5, 0.2999], ["Al", "1c", 0.5, 0.5, 0], ["Ge", "2h", 0.5, 0.5, 0.1989], ["Ge", "2h", 0.5, 0.5, 0.3998]], "relaxed_in": "r²SCAN", "starting_structure": "a calculated one from the Alexandria database"}, "ground_state": {"method": "r²SCAN", "program": "dft", "energy_above_hull_meV_per_atom": 0}, "notes_on_the_results": {"notes": ["By their coarse meshes of k-points, the list's energies can be several meV off.", "The polarisation is averaged over about 0.1 eV, and is negative since it favours the minority spin.", "The magnetic order is undecided, since the lowest states are too close to rank with confidence. One of them has opposed spins and no net moment, and the values are for another. DFT often gives a metal weak moments that the real one lacks, so this one's may not be real.", "This is the lowest state found from 15 collinear starts. The list's distances and energies, per magnetic atom, are from rougher runs with fewer k-points, on the structure relaxed from parallel spins. With the full k-points, and relaxed only where that promised a gain, the best other state lies 0.8 meV per magnetic atom higher. The atoms that count as magnetic here are 1/3 of the Ni."]}}